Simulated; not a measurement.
{"material": "amorphous Zn₀.₆Al₀.₄O₁.₂ on GaN", "family": "amorphous insulators on GaN and silicon carbide", "design": {"channel": "GaN", "host": "Zn", "guest": "Al", "share": 0.4, "nitrogen": 0}, "what": "one cell of amorphous Zn₀.₆Al₀.₄O₁.₂", "formula": "Al24Zn36O72", "method": "Quenched from the melt with the learned potential PET-MAD, which also gave the vibrations, and relaxed with its cell in r²SCAN (our DFT code). The gap with vibrations is from one snapshot, so its difference from the gap at rest is noisy. A gap is at Γ. It passes over one filled level for every 20 anions, and up to as many empty ones that are spread over fewer than ten atoms. The optical permittivity is from r²SCAN in VASP.", "check_against_measurements": {"summary": "Barriers for holes were compared with 18 photoemission values from three groups, mostly of simple oxides on GaN. A change of insulator within one group's values was 0.63 eV off, against 1.03 eV for predicting no change, but among the metal oxides alone it was hardly better than predicting no change. Barriers for electrons failed the same check (1.6 eV off, no better than no change), and oxynitrides, the interface's own dipole and the other properties are unchecked.", "properties": {"barrier for holes": {"bar": "missed, with an error in a change of 0.63 eV, where 0.5 was allowed and predicting no change gives 1.03", "least_change_taken_as_resolved": "0.65 eV"}}, "failed": {"barrier for electrons": "an error in a change of 1.63 eV, against a bar of 0.50 and 1.60 for predicting no change"}}, "known_limit": "Against 12 measured cases on GaN and SiC, ten of this method's conduction edges were within about 0.8 eV, as often high as low. MgO's was about 3 eV too low, and that of an oxide of Al and Ti 1.5 eV too high. So a change in the barrier for electrons between insulators was no better than predicting none.", "caveats": ["By our own rule, a cell is partly crystallised if its cations' strongest Bragg peak is over half a perfect crystal's. Glassy ones have 0.15 to 0.4 of it, and some lie between.", "The hybrid's gaps of these glasses can miss those of real films by about 2 eV either way. Silica's is 9.9 eV against a measured 8.9 (Afanas'ev and Stesmans, 2000), and MgO's barriers on GaN are 2.3 eV for holes and 0.1 for electrons, against a measured 1.2 and 2.8 (Supardan and colleagues, 2019)."], "quench_ps": 15.3, "partly_crystallised": false, "density_g_cm3": 4.204, "optical_permittivity_zz": 3.26, "gap_ev": {"r2scan": 2.344, "hse06": 3.561, "dielectric_dependent_pbe0": 4.858, "dielectric_dependent_pbe0_with_vibrations": 4.671}, "cations": {"Al": {"anions_around": 4.292, "median_bond_angstrom": 1.783}, "Zn": {"anions_around": 4.056, "median_bond_angstrom": 1.991}}, "largest_force_left_ev_angstrom": 0.044, "structure_from_learned_potential": {"lattice_angstrom": [[11.859, 0.0, 0.0], [0.0, 11.859, 0.0], [0.0, 0.0, 11.859]], "sites_fractional": [["O", 0.3002, 0.2322, 0.9973], ["Al", 0.6543, 0.0906, 0.4947], ["Al", 0.6155, 0.1222, 0.7598], ["Zn", 0.6943, 0.3215, 0.3422], ["O", 0.6195, 0.1875, 0.3878], ["O", 0.5185, 0.1966, 0.8506], ["O", 0.4197, 0.9451, 0.589], ["O", 0.8306, 0.796, 0.0533], ["Al", 0.928, 0.0713, 0.0197], ["O", 0.0263, 0.4472, 0.3408], ["Zn", 0.7417, 0.2441, 0.9322], ["O", 0.9994, 0.3849, 0.1076], ["O", 0.8162, 0.6246, 0.4287], ["Zn", 0.934, 0.8493, 0.679], ["O", 0.6423, 0.3629, 0.9921], ["O", 0.3947, 0.0899, 0.429], ["Zn", 0.8997, 0.8743, 0.1836], ["Zn", 0.6541, 0.872, 0.313], ["Al", 0.1582, 0.386, 0.3641], ["O", 0.2817, 0.4464, 0.6293], ["O", 0.5435, 0.5989, 0.8116], ["O", 0.2472, 0.4969, 0.405], ["Zn", 0.5442, 0.3465, 0.1401], ["O", 0.0932, 0.8321, 0.7303], ["O", 0.952, 0.2479, 0.6138], ["Al", 0.3236, 0.382, 0.9883], ["O", 0.9473, 0.7194, 0.2439], ["O", 0.5626, 0.3861, 0.7188], ["Al", 0.8595, 0.8767, 0.9296], ["Zn", 0.1948, 0.8295, 0.1501], ["Al", 0.2377, 0.4462, 0.77], ["Zn", 0.9337, 0.3486, 0.2455], ["O", 0.8249, 0.8837, 0.3341], ["Zn", 0.6417, 0.3165, 0.6019], ["Zn", 0.9922, 0.3602, 0.7255], ["O", 0.4013, 0.8054, 0.4216], ["Al", 0.9014, 0.744, 0.3926], ["Zn", 0.6243, 0.4627, 0.8489], ["O", 0.1943, 0.0253, 0.7984], ["Al", 0.3324, 0.7918, 0.9831], ["O", 0.046, 0.1707, 0.9692], ["O", 0.6963, 0.6459, 0.6411], ["Zn", 0.3735, 0.0935, 0.6062], ["Al", 0.3119, 0.5463, 0.5283], ["Zn", 0.9189, 0.6526, 0.0962], ["O", 0.9885, 0.0099, 0.6444], ["O", 0.6444, 0.7795, 0.9311], ["Zn", 0.4936, 0.1376, 0.2995], ["O", 0.4287, 0.8199, 0.8795], ["Al", 0.3412, 0.8065, 0.5653], ["O", 0.6109, 0.8272, 0.1572], ["O", 0.7642, 0.6152, 0.15], ["O", 0.4295, 0.6235, 0.2505], ["Zn", 0.529, 0.6115, 0.6477], ["O", 0.495, 0.969, 0.2812], ["Al", 0.1304, 0.4503, 0.1266], ["Zn", 0.7122, 0.5802, 0.3061], ["Al", 0.6889, 0.7317, 0.0725], ["Zn", 0.2414, 0.1308, 0.4121], ["Zn", 0.7244, 0.692, 0.7998], ["O", 0.7913, 0.0044, 0.9662], ["Zn", 0.8117, 0.5352, 0.5818], ["O", 0.1528, 0.5899, 0.1793], ["O", 0.1617, 0.2736, 0.4559], ["O", 0.0016, 0.0326, 0.4041], ["O", 0.0388, 0.7102, 0.4421], ["O", 0.9252, 0.3726, 0.881], ["O", 0.4486, 0.2164, 0.1679], ["O", 0.4462, 0.7486, 0.6542], ["Al", 0.4895, 0.9171, 0.1444], ["Zn", 0.0435, 0.1418, 0.5242], ["O", 0.1788, 0.578, 0.7957], ["O", 0.7448, 0.3946, 0.5128], ["Zn", 0.1741, 0.1728, 0.8674], ["O", 0.6187, 0.714, 0.3759], ["Al", 0.1423, 0.977, 0.6622], ["O", 0.379, 0.6526, 0.9994], ["O", 0.2544, 0.6779, 0.5616], ["O", 0.4153, 0.4422, 0.0899], ["O", 0.9818, 0.5983, 0.9595], ["O", 0.7615, 0.5509, 0.8917], ["O", 0.8632, 0.8335, 0.5277], ["O", 0.9644, 0.0234, 0.1617], ["O", 0.1835, 0.7836, 0.9873], ["O", 0.2119, 0.3657, 0.2219], ["Zn", 0.8728, 0.2937, 0.4859], ["O", 0.1813, 0.1216, 0.2591], ["Zn", 0.4934, 0.8786, 0.7324], ["O", 0.3615, 0.3985, 0.846], ["Zn", 0.1438, 0.6182, 0.9481], ["Al", 0.9664, 0.292, 0.9958], ["Zn", 0.1568, 0.6926, 0.6873], ["O", 0.1951, 0.4537, 0.9949], ["O", 0.8441, 0.8046, 0.8029], ["O", 0.6458, 0.4352, 0.24], ["Al", 0.4752, 0.6789, 0.3851], ["O", 0.1927, 0.1036, 0.5825], ["O", 0.1286, 0.8898, 0.2752], ["O", 0.4544, 0.576, 0.4923], ["O", 0.5967, 0.1572, 0.6155], ["O", 0.6113, 0.9518, 0.4609], ["Zn", 0.7065, 0.4939, 0.0621], ["Al", 0.4519, 0.5847, 0.1081], ["Al", 0.5132, 0.6954, 0.9154], ["O", 0.7523, 0.1784, 0.7835], ["Zn", 0.6356, 0.9529, 0.9396], ["O", 0.8528, 0.2081, 0.0421], ["Al", 0.45, 0.3037, 0.7685], ["Al", 0.0674, 0.0276, 0.2675], ["Al", 0.46, 0.9489, 0.4336], ["O", 0.9889, 0.944, 0.9528], ["O", 0.1496, 0.3207, 0.7662], ["O", 0.8473, 0.2624, 0.3347], ["Zn", 0.289, 0.5485, 0.2605], ["Al", 0.9022, 0.5197, 0.8583], ["Zn", 0.8658, 0.116, 0.6842], ["O", 0.5204, 0.0132, 0.0374], ["Zn", 0.275, 0.2161, 0.1657], ["O", 0.3554, 0.8587, 0.1133], ["Zn", 0.7097, 0.7444, 0.5154], ["Zn", 0.1387, 0.8317, 0.4286], ["Zn", 0.0547, 0.6071, 0.3166], ["O", 0.58, 0.6189, 0.0462], ["Al", 0.8746, 0.9688, 0.4552], ["Zn", 0.1222, 0.9025, 0.8807], ["O", 0.7992, 0.0767, 0.5227], ["O", 0.9196, 0.5115, 0.7071], ["Zn", 0.4499, 0.1498, 0.9987], ["Zn", 0.2234, 0.2811, 0.6127], ["O", 0.3676, 0.2327, 0.6729], ["O", 0.2119, 0.8906, 0.5545], ["O", 0.6044, 0.9794, 0.781]]}, "structure_after_r2scan": {"lattice_angstrom": [[12.256, 0.077, -0.064], [0.077, 11.4, -0.116], [-0.064, -0.116, 11.742]], "sites_fractional": [["O", 0.3013, 0.2357, 0.9907], ["Al", 0.6592, 0.089, 0.4928], ["Al", 0.6172, 0.1186, 0.7571], ["Zn", 0.6959, 0.3216, 0.3403], ["O", 0.6243, 0.1802, 0.3797], ["O", 0.5199, 0.1953, 0.8498], ["O", 0.4185, 0.9342, 0.5889], ["O", 0.8208, 0.8148, 0.0562], ["Al", 0.9736, 0.0919, 0.0346], ["O", 0.047, 0.4592, 0.3419], ["Zn", 0.7432, 0.1956, 0.9528], ["O", 0.9958, 0.4201, 0.1104], ["O", 0.8231, 0.612, 0.4184], ["Zn", 0.9209, 0.8368, 0.6865], ["O", 0.6483, 0.3443, 0.9962], ["O", 0.3986, 0.0914, 0.4379], ["Zn", 0.8965, 0.8825, 0.1903], ["Zn", 0.6609, 0.8716, 0.3106], ["Al", 0.1664, 0.3786, 0.3579], ["O", 0.2951, 0.4413, 0.6256], ["O", 0.5545, 0.5967, 0.8107], ["O", 0.2812, 0.4587, 0.3953], ["Zn", 0.5439, 0.3399, 0.1342], ["O", 0.0731, 0.8277, 0.7321], ["O", 0.9545, 0.2519, 0.6112], ["Al", 0.3164, 0.3921, 0.9881], ["O", 0.9512, 0.7208, 0.2446], ["O", 0.5528, 0.3875, 0.7168], ["Al", 0.8305, 0.9068, 0.9326], ["Zn", 0.2166, 0.7751, 0.1728], ["Al", 0.243, 0.4539, 0.7622], ["Zn", 0.9359, 0.3796, 0.2541], ["O", 0.827, 0.888, 0.3403], ["Zn", 0.6378, 0.32, 0.602], ["Zn", 0.9995, 0.3755, 0.7165], ["O", 0.4075, 0.7986, 0.4234], ["Al", 0.8946, 0.7424, 0.3967], ["Zn", 0.6311, 0.4508, 0.8518], ["O", 0.1684, 0.0275, 0.8045], ["Al", 0.3291, 0.7926, 0.9812], ["O", 0.0742, 0.1962, 0.9928], ["O", 0.687, 0.6586, 0.6336], ["Zn", 0.3653, 0.0833, 0.6151], ["Al", 0.3263, 0.5333, 0.5171], ["Zn", 0.9138, 0.6604, 0.092], ["O", 0.9787, 0.0058, 0.6235], ["O", 0.6381, 0.7783, 0.9329], ["Zn", 0.4895, 0.1413, 0.3038], ["O", 0.4298, 0.826, 0.8855], ["Al", 0.3406, 0.794, 0.5624], ["O", 0.6073, 0.8251, 0.1592], ["O", 0.7668, 0.6168, 0.1453], ["O", 0.4343, 0.6204, 0.2501], ["Zn", 0.5304, 0.6004, 0.6471], ["O", 0.4986, 0.966, 0.2903], ["Al", 0.131, 0.4705, 0.1287], ["Zn", 0.7125, 0.581, 0.304], ["Al", 0.6885, 0.733, 0.071], ["Zn", 0.2487, 0.1224, 0.4144], ["Zn", 0.7149, 0.6946, 0.7983], ["O", 0.7409, 0.0233, 0.9668], ["Zn", 0.8054, 0.5468, 0.5729], ["O", 0.1773, 0.6056, 0.1953], ["O", 0.1587, 0.2674, 0.4542], ["O", 0.0109, 0.0264, 0.4013], ["O", 0.0286, 0.7201, 0.4557], ["O", 0.9429, 0.3833, 0.8748], ["O", 0.4408, 0.2193, 0.172], ["O", 0.4219, 0.7265, 0.6658], ["Al", 0.4832, 0.9104, 0.1523], ["Zn", 0.0497, 0.1504, 0.5172], ["O", 0.1777, 0.5883, 0.7764], ["O", 0.7381, 0.3924, 0.5124], ["Zn", 0.1794, 0.1852, 0.8654], ["O", 0.6221, 0.7124, 0.378], ["Al", 0.1282, 0.9726, 0.6661], ["O", 0.3843, 0.6487, 0.9925], ["O", 0.2517, 0.6659, 0.5278], ["O", 0.4075, 0.4429, 0.0975], ["O", 0.9757, 0.6194, 0.949], ["O", 0.7613, 0.5464, 0.8913], ["O", 0.8518, 0.8317, 0.5344], ["O", 0.9934, 0.0131, 0.1609], ["O", 0.1848, 0.787, 0.9815], ["O", 0.2053, 0.3628, 0.2088], ["Zn", 0.8615, 0.2838, 0.4866], ["O", 0.193, 0.1129, 0.2597], ["Zn", 0.4832, 0.8663, 0.7316], ["O", 0.3595, 0.408, 0.8476], ["Zn", 0.1302, 0.6296, 0.9255], ["Al", 0.9759, 0.3135, 0.9984], ["Zn", 0.1507, 0.6978, 0.6567], ["O", 0.1918, 0.4698, 0.9951], ["O", 0.8238, 0.8204, 0.8076], ["O", 0.6424, 0.4347, 0.2348], ["Al", 0.4846, 0.6716, 0.3837], ["O", 0.1903, 0.0937, 0.5824], ["O", 0.1533, 0.873, 0.2862], ["O", 0.4647, 0.5654, 0.4897], ["O", 0.5965, 0.1558, 0.612], ["O", 0.615, 0.9408, 0.4728], ["Zn", 0.7079, 0.4831, 0.0666], ["Al", 0.4569, 0.5886, 0.1067], ["Al", 0.5124, 0.6926, 0.9161], ["O", 0.7504, 0.176, 0.7802], ["Zn", 0.6014, 0.9487, 0.9355], ["O", 0.8776, 0.2117, 0.0413], ["Al", 0.4464, 0.3046, 0.7714], ["Al", 0.0882, 0.011, 0.2728], ["Al", 0.4647, 0.9444, 0.4391], ["O", 0.961, 0.9744, 0.9364], ["O", 0.1523, 0.3295, 0.76], ["O", 0.8499, 0.2799, 0.3273], ["Zn", 0.3204, 0.5033, 0.2486], ["Al", 0.8979, 0.5295, 0.8523], ["Zn", 0.8652, 0.1245, 0.6829], ["O", 0.4993, 0.0098, 0.0442], ["Zn", 0.2728, 0.2079, 0.1565], ["O", 0.3555, 0.8436, 0.1221], ["Zn", 0.692, 0.7829, 0.5273], ["Zn", 0.1472, 0.822, 0.4385], ["Zn", 0.0666, 0.6244, 0.3226], ["O", 0.5814, 0.612, 0.046], ["Al", 0.892, 0.9726, 0.4743], ["Zn", 0.0976, 0.8993, 0.8874], ["O", 0.8013, 0.0889, 0.5155], ["O", 0.9128, 0.5255, 0.7001], ["Zn", 0.4462, 0.1529, 0.9944], ["Zn", 0.2252, 0.2772, 0.6113], ["O", 0.356, 0.2223, 0.6917], ["O", 0.2113, 0.8725, 0.579], ["O", 0.5942, 0.971, 0.7708]]}, "run_times": ["r²SCAN and HSE06 on the channel's crystal in our DFT code (4 atoms): 11 s on 16 vCPUs (Intel Xeon).", "melt, quench and vibrations of the glass with PET-MAD, 6 runs (132 atoms): 1,769 to 4,527 s each on 4 vCPUs (AMD EPYC, Intel Xeon).", "r²SCAN relaxation of the glass in our DFT code, 6 runs (132 atoms): 262 to 813 s each on 16 vCPUs (Intel Xeon).", "levels of the glass in our DFT code, once with HSE06 and twice with dielectric-dependent PBE0, 6 runs (132 atoms): 365 to 1,210 s each on 16 vCPUs (AMD EPYC, Intel Xeon).", "melt and quench of the insulator on the channel with PET-MAD, 10 runs (320 atoms): 1,174 to 2,878 s each on 16 vCPUs (AMD EPYC, Intel Xeon).", "r²SCAN relaxation of the stack in our DFT code, 10 runs (410 atoms): 334 to 1,357 s each on 16 vCPUs (Intel Xeon)."]}